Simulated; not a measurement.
{"formula": "Mg5RhAu2In2", "space_group": "P4/mbm", "property": "electric field gradients and quadrupole couplings", "method": {"name": "r²SCAN", "program": "dft", "known_error": "These runs use's own PAW data, which differ from the ground state's."}, "notes": ["The gradients are for atoms at rest. Vzz is the tensor's principal value of largest size. A coupling is the size of eQVzz/h, for the isotope's tabulated quadrupole moment Q (Stone, IAEA, INDC(NDS)-0833, 2021). A site's number counts its element's sites in the structure's order.", "Spin–orbit coupling is left out, which can move the gradients at and beside Au and In. In our tests it moved some heavy elements' by next to nothing, and Bi's in Bi₂Se₃ by over half."], "caution": "Some of these results are doubtful; see the notes after them.", "structure": {"cell": {"a": 11.227, "c": 3.167}, "sites": [["Mg", "2c", 0, 0.5, 0.5], ["Mg", "8j", 0.046, 0.1857, 0.5], ["Rh", "2a", 0, 0, 0], ["Au", "4g", 0.3617, 0.8617, 0], ["In", "4g", 0.1785, 0.6785, 0]], "relaxed_in": "r²SCAN", "starting_structure": "a calculated one from the Alexandria database"}, "values": {"sites": {"Mg1": {"Vzz_1e21_V_per_m2": 2.26, "asymmetry": 0.46, "isotope": "25Mg", "quadrupole_coupling_size_MHz": 10.9, "highest_NQR_line_MHz": 3.14}, "Mg2": {"Vzz_1e21_V_per_m2": 2.43, "asymmetry": 0.65, "isotope": "25Mg", "quadrupole_coupling_size_MHz": 11.7, "highest_NQR_line_MHz": 3.27}, "Rh": {"Vzz_1e21_V_per_m2": -10.0, "asymmetry": 0.0}, "Au": {"Vzz_1e21_V_per_m2": 8.63, "asymmetry": 0.59, "Vzz_axis": "at right angles to c", "isotope": "197Au", "quadrupole_coupling_size_MHz": 114, "highest_NQR_line_MHz": 60.3}, "In": {"Vzz_1e21_V_per_m2": 7.1, "asymmetry": 0.24, "isotope": "115In", "quadrupole_coupling_size_MHz": 133, "highest_NQR_line_MHz": 22.0}}}, "ground_state": {"method": "r²SCAN", "program": "dft", "energy_above_hull_meV_per_atom": 94, "magnetic_order": "none"}, "notes_on_the_results": {"notes": ["By Löwdin's projections in the DFT code, Au's d orbitals hold 9.80 electrons, and dxy + dx²−y² − (dxz + dyz)/2 − dz² is −0.01, with z along the axis of Vzz. These counts move charge from anions to cations, so they compare only between sites with like neighbours, and to about 0.03 electron. A positive imbalance makes Vzz more positive, but uneven p orbitals, which aren't counted, often outweigh it.", "The gradient at Au is less sure than the known error says. Those of linear gold(I) were 11 to 38% too small, and those of square-planar gold(III) up to 1.9 mm/s off, most of all where the measured one is near zero.", "At Mg1, Mg2, Rh and In, a coarser mesh of k-points may change the gradient by up to a quarter, or by 0.04 × 10²¹ V/m² where it is small."]}, "run_times": {"this_property": ["r²SCAN single point with electric field gradients (20 atoms, 500 k-points): 86 s on 4 vCPUs (Intel Xeon).", "r²SCAN single point with electric field gradients on a coarser k-mesh as a check (20 atoms, 256 k-points): 49 s on 4 vCPUs (Intel Xeon).", "r²SCAN single point (20 atoms, 256 k-points): 28 s on 16 vCPUs (Intel Xeon).", "Together these used 16 vCPU-minutes."]}}